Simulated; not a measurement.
{"formula": "Cs3NaU2S6", "space_group": "C2/m", "property": "magnetic ground state among collinear orders", "method": {"name": "r²SCAN+rVV10", "program": "dft", "known_error": "On compounds of Ce, Yb and the actinides in our tests, it told rightly whether a magnet has a net moment or is an antiferromagnet in 29 of 41, and gave moments to 30 of 43 that have no magnetic order. Its competing phases and elements may have used any of our builds. Put on one zero, their energies agreed within 0.13 meV per atom in nine of ten, but about one magnetic run in fifty ended in another state."}, "notes": ["The moments are spins alone, and a site's is that within a sphere whose radius is about 0.4 of its atom's shortest bond.", "A label such as S1 counts that element's sites, in the structure's order.", "The values with spin–orbit coupling rest on a further run, with no atom moved and the spins started along c. All the others leave it out. A small change in an actinide's spin doesn't show that the coupling matters little.", "The polarisation is averaged over about 0.1 eV.", "A partly filled 5f shell has several states in r²SCAN, and a calculation can end in one that is up to 0.1 eV per atom above the lowest, with another gap and another ranking of the magnetic orders.", "The moments on uranium are the spins alone, without the orbital moment, which opposes the spin and is usually as large or larger. The real moments on uranium, and their order, may be quite different, or they may vanish.", "The ground state's two gaps alone don't show whether spin–orbit coupling has inverted the bands.", "r²SCAN+rVV10 can give a metal moments that are too large, or that the real one lacks, and can choose the wrong order."], "caution": "Some of these results are doubtful; see the notes after them.", "values": {"magnetic_order": "ferromagnetic", "kind_of_order_is_decided_in_this_method": false, "net_moment_μB_per_formula_unit": 4.0, "magnetisation_T": 0.13, "site_moments_μB": {"U": 1.95, "S1": -0.07, "S2": -0.07}, "spin_polarisation_at_fermi_level_percent": 100, "whole_band_gap_of_the_insulating_spin_eV": 3.19, "with_spin_orbit": {"sizes_of_spin_moments_μB": {"U": 1.8}, "net_spin_moment_μB_per_formula_unit": 3.76}, "without_it_on_the_same_k_points": {"sizes_of_spin_moments_μB": {"U": 1.91}, "net_spin_moment_μB_per_formula_unit": 4.0}, "list_of_orders": [{"order": "spins opposed in half of the U–U pairs at 4.12 Å, none at 4.14 Å and none at 8.33 Å", "energy_meV_per_magnetic_atom": -40}, {"order": "spins opposed in none of the U–U pairs at 4.12 Å, all at 4.14 Å and none at 8.33 Å", "energy_meV_per_magnetic_atom": -19.0}, {"order": "spins opposed in none of the U–U pairs at 4.12 Å, all at 4.14 Å and all at 8.33 Å", "energy_meV_per_magnetic_atom": -5.0}, {"order": "parallel spins", "energy_meV_per_magnetic_atom": 0}, {"order": "spins opposed in all of the U–U pairs at 4.12 Å, none at 4.14 Å and none at 8.33 Å", "energy_meV_per_magnetic_atom": 42}]}, "structure": {"cell": {"a": 7.146, "b": 12.382, "c": 8.334, "beta": 106.41}, "sites": [["Cs", "2a", 0, 0, 0], ["Cs", "4g", 0, 0.3439, 0], ["Na", "2d", 0, 0.5, 0.5], ["U", "4h", 0, 0.1672, 0.5], ["S", "4i", 0.2017, 0, 0.6804], ["S", "8j", 0.2427, 0.3191, 0.6865]], "relaxed_in": "r²SCAN+rVV10", "starting_structure": "a calculated one from the Alexandria database"}, "ground_state": {"method": "r²SCAN+rVV10", "program": "dft", "energy_above_hull_meV_per_atom": 0}, "notes_on_the_results": {"notes": ["By their coarse meshes of k-points, the list's energies can be several meV off.", "The magnetic order is undecided, since the states that were compared may fill their orbitals differently. The values are for the one that ends lowest.", "This is the lowest state found from 13 collinear starts. The list's distances and energies, per U, are from rougher runs with fewer k-points, on the structure relaxed from parallel spins. With the two compared states relaxed and with the full k-points, the best other state lies 23 meV per U higher. The list leaves out further states, from 0.0 up.", "The rougher runs and the final ones disagree by far more than their k-points explain, so they probably reached different fillings of the orbitals. So the differences from parallel spins in the list aren't couplings of the spins, and the order is in doubt.", "It is a half-metal, with its gap in the minority spin. r²SCAN puts the filled 5f levels of uranium too high and the empty ones too low, which can close a gap, and then makes its magnetic order and spin polarisation unreliable.", "The ground state's bands, in r²SCAN+rVV10, touch or overlap only slightly, and that functional can close a real gap."]}}